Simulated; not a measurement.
{"formula": "Pb2HgSnBr8", "space_group": "P2/m", "property": "relaxed structure and formation energy", "method": {"name": "r²SCAN+rVV10", "program": "dft"}, "notes": ["A learned potential took the relaxation's first steps, and DFT finished it. No distortion of lower symmetry was looked for, except any that an order of spins or orbitals brings, so the crystal may be unstable against one.", "The values with spin–orbit coupling rest on a further run, with no atom moved. All the others leave it out. In our tests on four compounds of Pb, formation energies lay 0.12 eV per atom below measured enthalpies on average without the coupling, and 0.03 below with it.", "The hull is built from a list of measured and predicted phases of these elements, in the same method. Most of those were relaxed by a learned potential and then loosely by DFT, which in a few left the potential's cell as it was.", "Without spin–orbit coupling, which lowers free atoms of Tl, Pb, Bi and Po, the cohesive energy is too high.", "A label such as Br1 counts that element's sites, in the structure's order.", "Our list of phases has no other structure of this formula, so none was compared."], "caution": "Some of these results are doubtful; see the notes after them.", "values": {"formation_energy_eV_per_atom": -0.811, "energy_above_hull_meV_per_atom": 60, "cohesive_energy_eV_per_atom": 2.67, "band_gap_eV": 1.46, "gap_is_direct": false, "least_direct_gap_eV": 1.9, "density_g_per_cm3": 5.58, "volume_Å3_per_atom": 34.03, "magnetic_order": "none", "formation_energy_with_spin_orbit_eV_per_atom": -0.758, "band_gap_with_spin_orbit_eV": 1.39, "least_direct_gap_with_spin_orbit_eV": 1.79, "dimensions_of_bonding": 3, "is_polar": false, "nearest_neighbours_Å": {"Hg–Br": 2.81, "Sn–Br": 2.95, "Pb–Br": 3.0}, "neighbours": {"Pb": "6 Br (2 at 3.00, 2 at 3.01 and 2 at 3.03 Å) [PbBr₆ octahedron, angles 84 to 93°]", "Hg": "6 Br (4 at 2.81 and 2 at 2.85 Å) [HgBr₆ octahedron, angles 86 to 94°]", "Sn": "6 Br (2 at 2.95 and 4 at 2.98 Å) [SnBr₆ octahedron, angles 80 to 100°]", "Br1": "1 Hg at 2.85 Å and 2 Pb at 3.00 Å", "Br2": "1 Sn at 2.95 Å and 2 Pb at 3.01 Å", "Br3": "1 Hg at 2.81 Å, 1 Sn at 2.98 Å and 1 Pb at 3.03 Å"}, "lowest_mixture_of_other_formulas": [{"formula": "PbBr2", "space_group": "Pnma", "share_of_atoms": 0.5, "formation_energy_eV_per_atom": -1.055, "structure_is_from": "the Materials Project"}, {"formula": "HgBr2", "space_group": "Cmc2_1", "share_of_atoms": 0.25, "formation_energy_eV_per_atom": -0.542, "structure_is_from": "the Materials Project"}, {"formula": "SnBr2", "space_group": "Pnma", "share_of_atoms": 0.25, "formation_energy_eV_per_atom": -0.832, "structure_is_from": "the Materials Project"}], "energy_above_that_mixture_meV_per_atom": 60}, "structure": {"cell": {"a": 6.669, "b": 8.703, "c": 7.036, "beta": 90.3}, "sites": [["Pb", "2i", 0, 0.243, 0], ["Hg", "1g", 0.5, 0, 0.5], ["Sn", "1h", 0.5, 0.5, 0.5], ["Br", "2m", 0.2698, 0, 0.8403], ["Br", "2n", 0.2566, 0.5, 0.8487], ["Br", "4o", 0.2554, 0.2366, 0.358]], "relaxed_in": "r²SCAN+rVV10", "before_relaxation": {"source": "a calculated one from the Alexandria database", "space_group": "P-1", "cell": {"a": 6.853, "b": 7.251, "c": 8.906, "alpha": 91.64, "beta": 92.07, "gamma": 90.33}, "sites": [["Pb", "2i", 0.4951, 0.4925, 0.7559], ["Hg", "1a", 0, 0, 0], ["Sn", "1b", 0, 0, 0.5], ["Br", "2i", 0.2152, 0.1399, 0.23], ["Br", "2i", 0.2486, 0.6573, 0.997], ["Br", "2i", 0.2513, 0.1556, 0.7549], ["Br", "2i", 0.2535, 0.6651, 0.4964]]}}, "notes_on_the_results": {"notes": ["The crystal's relaxation began in space group P-1 with 12 atoms in the primitive cell, and ended within 0.03 Å of the higher symmetry of space group P2/m.", "Through its 6 Br, Pb shares edges with 2 Pb, and corners with 4 Hg and 4 Sn. Through its 6 Br, Hg shares edges with 2 Sn, and corners with 8 Pb. Through its 6 Br, Sn shares edges with 2 Hg, and corners with 8 Pb.", "The formation energy is relative to fcc Pb, solid Hg, grey Sn and solid Br₂.", "No moments survive from a start with parallel spins.", "The band gap is indirect, from the zone-boundary point k = (0, 0.5, 0) to a point near k = (0.33, 0, 0.33). The least direct gap lies at a point near k = (0.28, 0.46, 0.17). Here k is in the reciprocal axes of the conventional cell.", "Spin–orbit coupling narrows the gap in r²SCAN+rVV10 little, if at all. In our tests on such compounds of Pb, Bi or Po, that gap was typically 20 to 30% narrower than HSE06's, which may itself be too wide."], "on_the_method": {"known_error": "On compounds with a large volume per atom in our tests, it missed measured formation enthalpies by 0.06 eV per atom and volumes by 1.7% on average. Its competing phases and elements may have used any of our builds. Put on one zero, their energies agreed within 0.13 meV per atom in nine of ten, but about one magnetic run in fifty ended in another state."}}, "run_times": {"relaxation_and_ground_state": ["The learned potential PET-MAD, first guess at the structure, which DFT may not use (12 atoms): 19 s on 4 vCPUs (AMD EPYC).", "r²SCAN+rVV10 single point (12 atoms, 24 k-points, spin-polarised): 9 s on 16 vCPUs (Intel Xeon).", "r²SCAN+rVV10 single point (12 atoms, 16 k-points): 14 s on 4 vCPUs (Intel Xeon).", "r²SCAN+rVV10 relaxation, 2 runs (12 atoms): 12 s (24 k-points, 11 steps) and 16 s (96 k-points, 2 steps) on 16 vCPUs.", "r²SCAN+rVV10 single point with band energies, 2 runs (12 atoms, 24 k-points): 10 s (bands at 42 k-points) and 24 s (bands at 108 k-points) on 16 vCPUs (Intel Xeon).", "r²SCAN+rVV10+SOC single point with band energies (12 atoms, 16 k-points, bands at 15 k-points): 18 s on 16 vCPUs (Intel Xeon).", "Together these used 26 vCPU-minutes."]}}